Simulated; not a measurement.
{"formula": "LiLaGeO4", "space_group": "Pbcn", "property": "refractive index and optical absorption", "method": {"name": "r²SCAN by independent particles, moved to HSE06's gap, without excitons, local fields, phonons or spin–orbit coupling", "program": "dft", "known_error": "In our tests on 54 crystals with direct gaps over 1.2 eV, it missed the refractive index measured below the gap by 3% on average, while Abbe numbers were about a quarter too high, and absorption near the edge was often only half the measured."}, "notes": ["r²SCAN misplaces the f levels of La, so the transitions from or to them are unreliable.", "The onsets share the error of HSE06's gap. In our tests on 19 crystals other than halides to which it gave over 6 eV, HSE06 missed the measured gap, mostly an edge of absorption, by 0.65 eV on average, and was usually too narrow.", "The remaining notes are on the crystal's structure and ground state.", "The gap in r²SCAN is typically 20 to 30% too narrow, by our tests."], "values": {"refractive_index_at_long_wavelengths": 1.86, "electronic_permittivity": 3.47, "refractive_index_at_589_nm": 1.89, "refractive_index_at_589_nm_by_polarisation": {"along a": 1.88, "along b": 1.9, "along c": 1.89}, "birefringence_at_long_wavelengths": 0.013, "birefringence_at_589_nm": 0.014, "abbe_number": 49, "onset_of_direct_absorption_at_1_per_μm_eV": 6.35, "onset_above_band_gap_eV": 0.13, "onset_of_direct_absorption_at_10_per_μm_eV": 6.85, "direct_absorption_at_589_nm_per_μm": 0, "efficiency_of_an_ideal_solar_cell_0.5_μm_thick_by_direct_absorption_percent": 0.0}, "structure": {"cell": {"a": 5.139, "b": 12.263, "c": 5.471}, "sites": [["Li", "4c", 0, 0.2342, 0.25], ["La", "4c", 0, 0.8889, 0.25], ["Ge", "4c", 0, 0.6139, 0.25], ["O", "8d", 0.1737, 0.2979, 0.5473], ["O", "8d", 0.2474, 0.4543, 0.9085]], "relaxed_in": "r²SCAN", "starting_structure": "a guess, made by putting other elements into another crystal's structure, and relaxing or resizing it with learned potentials"}, "ground_state": {"method": "r²SCAN", "program": "dft", "energy_above_hull_meV_per_atom": 1, "magnetic_order": "none"}, "notes_on_the_results": {"notes": ["Every transition is moved up by 1.10 eV, which makes the least direct gap 6.22 eV, as in HSE06. That is also its band gap.", "The transition across r²SCAN's least direct gap, at Γ, is weak: its Kane energy 2|p|²/m is 0.47 eV, as a mean over polarisations (1.4 along a, 0.00 along b and 0.00 along c). The first transition at that point whose mean Kane energy is 1 eV or more lies 0.20 eV higher.", "Some polarisation reaches 1 per μm at 6.30 eV, and at 6.41 eV all of them do, a spread of 0.11 eV. By axis, it is first reached at 6.30 eV along a, 6.41 eV along b and 6.32 eV along c.", "Up to 13 eV, the mean ε₂, smoothed by 0.1 eV, has a peak of 5.2 at 9.9 eV."]}, "run_times": {"this_property": ["HSE06 single point with band energies (28 atoms, 18 k-points, bands at 8 k-points): 63 s on 16 vCPUs (Intel Xeon).", "r²SCAN single point with independent-particle optics (28 atoms, 60 k-points, 30-point k-mesh for the optics, 230 bands, k·p interpolation between the k-points): 4.3 min on 4 vCPUs (Intel Xeon).", "r²SCAN single point with independent-particle optics (28 atoms, 60 k-points, 1 k-point for the optics, 98 empty bands): 68 s on 4 vCPUs (Intel Xeon).", "Together these used 39 vCPU-minutes."]}}